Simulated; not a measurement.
{"material": "amorphous Hf₀.₈Y₀.₂O₁.₁₆N₀.₅ on monolayer WSe₂", "family": "amorphous insulators on monolayer channels", "design": {"channel": "WSe2", "host": "Hf", "guest": "Y", "share": 0.2, "nitrogen": 0.3}, "what": "one periodic stack of amorphous Hf₀.₈Y₀.₂O₁.₁₆N₀.₅ and monolayer WSe₂, with two interfaces", "formula": "Hf36W12Y9H8N23O55Se24", "method": "A stack is periodic, with one perfect trigonal prismatic sheet of 12 formula units between the two faces of a film of the insulator. The film was melted and quenched alone by the learned potential PET-MAD, with every mass set to 25 u, and four hydrogens on each face, which extra anions balance (two H₂O in an oxide). Restraints kept it within 21 Å, the anions apart, and each hydrogen on an anion near its face. That potential, with D3's dispersion, laid the sheet on the film and set the stack's height. Then r²SCAN+rVV10 relaxed its atoms for up to about eight steps at Γ, and r²SCAN at one other k-point lined up the sheet and the film's middle by the potentials at their atoms. The insulator's edges are medians over 6 cells of the glass alone, which PET-MAD quenched and r²SCAN relaxed. They are from PBE0 with 1/ε∞ of exact exchange, in one snapshot of PET-MAD's zero-point and 300 K vibrations. The sheet is cut from the 2H crystal, as r²SCAN+rVV10 relaxes that. Its edges are the free sheet's in HSE06, each moved as spin–orbit coupling moves r²SCAN's. The code is our DFT code, but for the crystal, the spin–orbit shifts and the glass's ε∞, which are VASP's.", "check_against_measurements": {"summary": "This method failed its check, against 20 barriers for holes by photoemission on MoS₂ and WS₂ of one or more layers. A change of insulator was 1.31 eV off (root mean square), where 0.5 was allowed and predicting no change gives 1.28. The values were 1.0 eV off, and the worst, one each of TiO₂ and ZnO, 2.5 eV. Three changes of channel on silica were 0.95 eV off, against 0.57. Six conduction edges by internal photoemission were from 0.4 eV too low to 1.4 eV too high. These figures are from before hydrogen was tethered to the anions in the melt. The channel's gap, which the barrier for electrons subtracts, is unchecked, as are the density, the permittivity and the bonds.", "properties": {}}, "caveats": ["The barriers rest on the dipoles of the film's faces, which the potential and the assumed amount of hydrogen set, and the standard errors leave that out. The potential feels no long-range field, and nothing keeps a film unpolarised. So a stack's barriers are for the film's middle, between faces whose own can differ by 2 eV. An insulator that is grown on a sheet may meet it quite differently, and its screening of the sheet's gap isn't included.", "A stack has a gap if r²SCAN gives it over 0.3 eV at its one k-point. The others are averaged in, and the mean is unsound if they are the majority.", "By our own rule, a cell is partly crystallised if its cations' strongest Bragg peak is over half a perfect crystal's. Glassy ones have 0.15 to 0.4 of it, and some lie between.", "The hybrid's gaps of these glasses can miss those of real films by about 2 eV either way. Silica's is 9.9 eV against a measured 8.9 (Afanas'ev and Stesmans, 2000).", "The quick quench leaves defects in some films, such as molecules of water, or silicon with under four anions."], "this_stack": {"electron_barrier_ev": 1.606, "hole_barrier_ev": 0.898, "r2scan_gap_at_one_k_point_ev": 1.689}, "mean_of_all_stacks": {"electron_barrier_ev": 1.687, "hole_barrier_ev": 0.821, "percent_with_a_gap": 100.0}, "partly_crystallised": false, "strongest_bragg_peak_of_the_cations": 0.261, "closest_pair_across_without_hydrogen": {"atoms": "Se–N", "angstrom": 2.99}, "hydrogens_on_no_anion": 0, "oxygens_with_two_or_more_hydrogens": 1, "quench_ps": 14.4, "structure_from_learned_potential": {"lattice_angstrom": [[11.424, 0.0, 0.0], [-5.712, 9.894, 0.0], [0.0, 0.0, 24.818]], "sites_fractional": [["W", 0.1684, 0.6784, 0.0561], ["Se", 0.8372, 0.3477, 0.9877], ["Se", 0.8372, 0.3474, 0.1222], ["W", 0.3362, 0.0144, 0.0566], ["Se", 0.0031, 0.6805, 0.9889], ["Se", 0.002, 0.6801, 0.122], ["W", 0.1699, 0.1797, 0.0558], ["Se", 0.836, 0.8453, 0.9888], ["Se", 0.837, 0.848, 0.1234], ["W", 0.3348, 0.5113, 0.0563], ["Se", 0.0042, 0.1798, 0.988], ["Se", 0.0034, 0.1806, 0.1226], ["W", 0.5029, 0.846, 0.0568], ["Se", 0.17, 0.5133, 0.9883], ["Se", 0.1681, 0.512, 0.1231], ["W", 0.5031, 0.3463, 0.0562], ["Se", 0.1702, 0.0134, 0.9889], ["Se", 0.1692, 0.0134, 0.1234], ["W", 0.6712, 0.6795, 0.0569], ["Se", 0.3368, 0.3462, 0.9889], ["Se", 0.3358, 0.3458, 0.1232], ["W", 0.8388, 0.0137, 0.0554], ["Se", 0.5038, 0.6772, 0.991], ["Se", 0.5021, 0.6785, 0.1232], ["W", 0.6702, 0.1827, 0.0549], ["Se", 0.3343, 0.846, 0.9909], ["Se", 0.3358, 0.8457, 0.1233], ["W", 0.8357, 0.5129, 0.0555], ["Se", 0.5018, 0.18, 0.9885], ["Se", 0.504, 0.1801, 0.1232], ["W", 0.0029, 0.8476, 0.0559], ["Se", 0.6693, 0.5132, 0.989], ["Se", 0.6703, 0.5125, 0.1235], ["W", 0.0031, 0.3465, 0.0551], ["Se", 0.6703, 0.0132, 0.9895], ["Se", 0.6726, 0.0173, 0.121], ["N", 0.2209, 0.0144, 0.6001], ["O", 0.303, 0.8221, 0.316], ["O", 0.1597, 0.0804, 0.701], ["O", 0.7999, 0.3962, 0.5498], ["Hf", 0.4181, 0.0636, 0.6162], ["O", 0.7961, 0.6598, 0.7314], ["O", 0.4896, 0.8259, 0.892], ["O", 0.221, 0.3539, 0.4153], ["Hf", 0.5899, 0.0072, 0.5303], ["Hf", 0.799, 0.1515, 0.77], ["Hf", 0.4907, 0.3091, 0.7298], ["O", 0.7559, 0.7969, 0.5184], ["Hf", 0.4691, 0.4698, 0.6066], ["Hf", 0.8604, 0.9214, 0.3699], ["N", 0.0465, 0.9487, 0.3727], ["O", 0.6931, 0.7892, 0.3254], ["O", 0.8999, 0.6489, 0.4931], ["O", 0.7695, 0.9956, 0.5668], ["O", 0.6906, 0.4118, 0.6881], ["O", 0.9531, 0.2006, 0.8181], ["O", 0.4477, 0.1134, 0.3916], ["O", 0.0081, 0.0818, 0.6185], ["O", 0.6562, 0.9778, 0.8073], ["Y", 0.247, 0.1094, 0.4019], ["O", 0.8469, 0.0925, 0.336], ["Hf", 0.8223, 0.4593, 0.3991], ["Hf", 0.9787, 0.6053, 0.5573], ["O", 0.885, 0.259, 0.2452], ["O", 0.3037, 0.1867, 0.4845], ["Y", 0.3105, 0.4981, 0.7379], ["O", 0.6293, 0.11, 0.6048], ["Hf", 0.8299, 0.0847, 0.6466], ["Y", 0.0993, 0.1609, 0.7764], ["N", 0.2661, 0.3678, 0.583], ["O", 0.3619, 0.9763, 0.8193], ["O", 0.079, 0.4995, 0.5724], ["Hf", 0.9095, 0.004, 0.5062], ["O", 0.4547, 0.5605, 0.3192], ["Hf", 0.4626, 0.7107, 0.4578], ["O", 0.0829, 0.8286, 0.7168], ["Hf", 0.1648, 0.5124, 0.4246], ["Hf", 0.7019, 0.6098, 0.4903], ["O", 0.5329, 0.9289, 0.4466], ["O", 0.9012, 0.2693, 0.6058], ["Hf", 0.7303, 0.8338, 0.7275], ["Hf", 0.2244, 0.952, 0.5218], ["Hf", 0.7275, 0.3111, 0.6256], ["O", 0.0447, 0.9395, 0.4923], ["Hf", 0.0451, 0.9311, 0.6455], ["O", 0.6781, 0.432, 0.4539], ["O", 0.7809, 0.2166, 0.6934], ["O", 0.2243, 0.6129, 0.6732], ["O", 0.5116, 0.797, 0.5334], ["O", 0.5563, 0.1948, 0.2652], ["Hf", 0.8044, 0.4714, 0.766], ["O", 0.1701, 0.7538, 0.5342], ["O", 0.9895, 0.4774, 0.7277], ["Hf", 0.4392, 0.7857, 0.6738], ["N", 0.1344, 0.4654, 0.3393], ["O", 0.5115, 0.7314, 0.7436], ["N", 0.6918, 0.472, 0.3428], ["Hf", 0.2686, 0.0067, 0.7515], ["N", 0.8169, 0.8224, 0.6533], ["O", 0.9799, 0.747, 0.607], ["Y", 0.4236, 0.819, 0.8052], ["O", 0.6408, 0.9082, 0.6624], ["N", 0.8237, 0.0003, 0.4364], ["N", 0.3276, 0.6992, 0.4016], ["Hf", 0.9084, 0.3013, 0.5205], ["N", 0.398, 0.3841, 0.683], ["Y", 0.0542, 0.4248, 0.8255], ["O", 0.8201, 0.3263, 0.8039], ["O", 0.3862, 0.2848, 0.3477], ["O", 0.9053, 0.5134, 0.6362], ["O", 0.5691, 0.9717, 0.3461], ["O", 0.3872, 0.8687, 0.6162], ["O", 0.107, 0.9724, 0.8035], ["N", 0.8066, 0.7267, 0.4109], ["Hf", 0.1316, 0.6422, 0.3205], ["O", 0.5355, 0.2788, 0.5989], ["Hf", 0.2882, 0.3903, 0.3379], ["O", 0.4362, 0.1207, 0.698], ["O", 0.4845, 0.4412, 0.5185], ["N", 0.0343, 0.5933, 0.2489], ["Hf", 0.2724, 0.3501, 0.503], ["N", 0.2338, 0.6229, 0.7956], ["Hf", 0.6415, 0.6126, 0.3618], ["N", 0.1125, 0.3215, 0.694], ["Hf", 0.3823, 0.9049, 0.3902], ["O", 0.146, 0.2552, 0.2908], ["N", 0.2949, 0.5474, 0.4907], ["O", 0.2313, 0.9097, 0.4354], ["Hf", 0.9499, 0.7915, 0.7853], ["N", 0.746, 0.2675, 0.3673], ["N", 0.9738, 0.6329, 0.8026], ["O", 0.033, 0.2171, 0.508], ["Hf", 0.5644, 0.2704, 0.3398], ["O", 0.9792, 0.4358, 0.4595], ["Y", 0.4897, 0.7712, 0.3029], ["Hf", 0.8044, 0.6275, 0.6506], ["O", 0.6181, 0.4109, 0.7885], ["Hf", 0.7133, 0.0886, 0.4076], ["N", 0.6781, 0.595, 0.5875], ["O", 0.3332, 0.8519, 0.7298], ["O", 0.5505, 0.6061, 0.4341], ["O", 0.3344, 0.1961, 0.7781], ["O", 0.2094, 0.3716, 0.8035], ["Y", 0.2945, 0.6524, 0.5684], ["Hf", 0.9887, 0.274, 0.3066], ["N", 0.4317, 0.045, 0.5297], ["Hf", 0.0417, 0.431, 0.6552], ["N", 0.8645, 0.0399, 0.7252], ["Y", 0.5327, 0.269, 0.5067], ["N", 0.7288, 0.1686, 0.4862], ["N", 0.5785, 0.8953, 0.2347], ["Hf", 0.1952, 0.242, 0.6476], ["O", 0.8016, 0.8324, 0.801], ["Hf", 0.6691, 0.7821, 0.5936], ["Hf", 0.0076, 0.7898, 0.424], ["Y", 0.6864, 0.0936, 0.2694], ["N", 0.469, 0.65, 0.6247], ["Hf", 0.1339, 0.6718, 0.7429], ["N", 0.0178, 0.632, 0.3841], ["H", 0.9653, 0.4983, 0.237], ["H", 0.5023, 0.1887, 0.2344], ["H", 0.037, 0.6599, 0.2212], ["H", 0.5924, 0.8546, 0.2007], ["H", 0.3634, 0.0281, 0.8501], ["H", 0.4233, 0.7928, 0.9211], ["H", 0.7081, 0.9368, 0.8212], ["H", 0.5699, 0.8998, 0.9087]]}, "structure_after_r2scan": {"lattice_angstrom": [[11.424, 0.0, 0.0], [-5.712, 9.894, 0.0], [0.0, 0.0, 24.818]], "sites_fractional": [["W", 0.1483, 0.7046, 0.0649], ["Se", 0.8159, 0.3734, 0.9968], ["Se", 0.8154, 0.3731, 0.1321], ["W", 0.3146, 0.0385, 0.0645], ["Se", 0.9821, 0.7058, 0.9972], ["Se", 0.9817, 0.7066, 0.1311], ["W", 0.1489, 0.2052, 0.0643], ["Se", 0.8144, 0.8723, 0.9974], ["Se", 0.8165, 0.8732, 0.1321], ["W", 0.3133, 0.5366, 0.0647], ["Se", 0.982, 0.2057, 0.9972], ["Se", 0.9833, 0.2062, 0.132], ["W", 0.482, 0.8721, 0.0654], ["Se", 0.1479, 0.5382, 0.9971], ["Se", 0.1476, 0.5378, 0.1324], ["W", 0.4816, 0.3733, 0.0645], ["Se", 0.1488, 0.0389, 0.9968], ["Se", 0.1485, 0.039, 0.1319], ["W", 0.649, 0.7053, 0.0653], ["Se", 0.3149, 0.3719, 0.9969], ["Se", 0.3144, 0.3713, 0.1322], ["W", 0.816, 0.0398, 0.0649], ["Se", 0.4816, 0.703, 0.9989], ["Se", 0.4797, 0.7034, 0.1321], ["W", 0.6495, 0.2078, 0.0641], ["Se", 0.3146, 0.8713, 0.998], ["Se", 0.315, 0.8718, 0.1325], ["W", 0.8148, 0.5389, 0.0644], ["Se", 0.4813, 0.2061, 0.9972], ["Se", 0.4814, 0.206, 0.1313], ["W", 0.9823, 0.8733, 0.0641], ["Se", 0.6485, 0.5396, 0.9972], ["Se", 0.6486, 0.5385, 0.1324], ["W", 0.9814, 0.372, 0.0647], ["Se", 0.6492, 0.0398, 0.998], ["Se", 0.649, 0.0418, 0.1316], ["N", 0.2278, 0.0074, 0.5976], ["O", 0.3112, 0.823, 0.3151], ["O", 0.1628, 0.0696, 0.6977], ["O", 0.8114, 0.3905, 0.5474], ["Hf", 0.4247, 0.0552, 0.6133], ["O", 0.8016, 0.6515, 0.728], ["O", 0.4874, 0.8489, 0.8933], ["O", 0.2277, 0.351, 0.4116], ["Hf", 0.599, 0.9995, 0.5274], ["Hf", 0.8006, 0.139, 0.767], ["Hf", 0.4949, 0.2986, 0.7262], ["O", 0.7586, 0.7864, 0.5135], ["Hf", 0.4735, 0.4588, 0.6027], ["Hf", 0.8685, 0.9135, 0.3654], ["N", 0.055, 0.9417, 0.3703], ["O", 0.7001, 0.7788, 0.3217], ["O", 0.9052, 0.636, 0.4893], ["O", 0.7762, 0.9855, 0.5635], ["O", 0.6946, 0.4023, 0.6842], ["O", 0.9564, 0.1932, 0.8132], ["O", 0.4706, 0.1196, 0.3963], ["O", 0.0117, 0.0713, 0.6149], ["O", 0.6608, 0.9657, 0.8061], ["Y", 0.2566, 0.1041, 0.3978], ["O", 0.848, 0.0792, 0.332], ["Hf", 0.8375, 0.4559, 0.3989], ["Hf", 0.9849, 0.5957, 0.5543], ["O", 0.8882, 0.257, 0.2458], ["O", 0.3053, 0.1757, 0.4812], ["Y", 0.3164, 0.4881, 0.734], ["O", 0.6381, 0.1002, 0.6025], ["Hf", 0.8316, 0.0748, 0.643], ["Y", 0.1039, 0.1536, 0.7722], ["N", 0.2714, 0.3586, 0.5794], ["O", 0.3684, 0.9711, 0.8162], ["O", 0.0851, 0.4903, 0.57], ["Hf", 0.9149, 0.9936, 0.5029], ["O", 0.4598, 0.5525, 0.317], ["Hf", 0.4752, 0.705, 0.4565], ["O", 0.0882, 0.8194, 0.7142], ["Hf", 0.1761, 0.5151, 0.4205], ["Hf", 0.7064, 0.5972, 0.4882], ["O", 0.5447, 0.9231, 0.445], ["O", 0.9082, 0.2599, 0.6024], ["Hf", 0.734, 0.8215, 0.7243], ["Hf", 0.2304, 0.9429, 0.519], ["Hf", 0.734, 0.3023, 0.6213], ["O", 0.0473, 0.9252, 0.4916], ["Hf", 0.0488, 0.9213, 0.6418], ["O", 0.6853, 0.4211, 0.4512], ["O", 0.7909, 0.2109, 0.6901], ["O", 0.2296, 0.6018, 0.6709], ["O", 0.5196, 0.7893, 0.5323], ["O", 0.5617, 0.1852, 0.265], ["Hf", 0.8069, 0.4616, 0.7616], ["O", 0.1765, 0.7446, 0.531], ["O", 0.9983, 0.4651, 0.727], ["Hf", 0.4453, 0.7747, 0.6712], ["N", 0.1493, 0.4723, 0.3346], ["O", 0.5153, 0.7225, 0.7416], ["N", 0.7043, 0.465, 0.3416], ["Hf", 0.2728, 0.9986, 0.7484], ["N", 0.8214, 0.8111, 0.6499], ["O", 0.9851, 0.737, 0.6038], ["Y", 0.4263, 0.8096, 0.8032], ["O", 0.6451, 0.8961, 0.6586], ["N", 0.8332, 0.9932, 0.4324], ["N", 0.3452, 0.7003, 0.3994], ["Hf", 0.9199, 0.2942, 0.5177], ["N", 0.4015, 0.3719, 0.6789], ["Y", 0.0532, 0.4183, 0.8171], ["O", 0.8175, 0.3139, 0.7996], ["O", 0.3951, 0.2776, 0.3428], ["O", 0.9134, 0.5057, 0.635], ["O", 0.5758, 0.9688, 0.3438], ["O", 0.3923, 0.8599, 0.6151], ["O", 0.1111, 0.9633, 0.8], ["N", 0.8148, 0.7189, 0.4072], ["Hf", 0.1384, 0.6441, 0.318], ["O", 0.5428, 0.2681, 0.5947], ["Hf", 0.289, 0.3818, 0.3344], ["O", 0.4419, 0.1109, 0.6954], ["O", 0.4894, 0.4289, 0.515], ["N", 0.0162, 0.596, 0.2522], ["Hf", 0.2774, 0.3421, 0.4992], ["N", 0.2385, 0.6164, 0.7921], ["Hf", 0.6487, 0.6034, 0.359], ["N", 0.1188, 0.3106, 0.6907], ["Hf", 0.3944, 0.9019, 0.3895], ["O", 0.1344, 0.2443, 0.2939], ["N", 0.3035, 0.5425, 0.4874], ["O", 0.2407, 0.9076, 0.4322], ["Hf", 0.9544, 0.7814, 0.7825], ["N", 0.7745, 0.268, 0.3633], ["N", 0.9779, 0.6218, 0.7987], ["O", 0.0409, 0.2072, 0.5049], ["Hf", 0.5748, 0.267, 0.3393], ["O", 0.9894, 0.4283, 0.4567], ["Y", 0.4961, 0.7615, 0.3029], ["Hf", 0.8084, 0.6173, 0.6466], ["O", 0.6224, 0.4031, 0.7849], ["Hf", 0.7235, 0.0822, 0.4051], ["N", 0.6844, 0.5863, 0.5831], ["O", 0.3387, 0.8436, 0.7277], ["O", 0.5577, 0.5965, 0.4313], ["O", 0.3384, 0.1883, 0.7743], ["O", 0.2126, 0.3643, 0.799], ["Y", 0.3002, 0.6436, 0.5659], ["Hf", 0.9811, 0.2741, 0.3104], ["N", 0.4376, 0.0334, 0.5274], ["Hf", 0.0453, 0.4188, 0.653], ["N", 0.8654, 0.0274, 0.7217], ["Y", 0.5331, 0.2542, 0.5003], ["N", 0.739, 0.1622, 0.4837], ["N", 0.5951, 0.8827, 0.2333], ["Hf", 0.1987, 0.2302, 0.643], ["O", 0.8048, 0.8217, 0.7983], ["Hf", 0.6736, 0.7725, 0.5895], ["Hf", 0.0155, 0.7848, 0.4226], ["Y", 0.6915, 0.084, 0.2674], ["N", 0.4744, 0.6389, 0.622], ["Hf", 0.142, 0.6646, 0.7381], ["N", 0.0352, 0.6273, 0.3855], ["H", 0.9499, 0.5002, 0.2402], ["H", 0.5039, 0.1815, 0.2359], ["H", 0.9852, 0.658, 0.2367], ["H", 0.6473, 0.8476, 0.2119], ["H", 0.3751, 0.0258, 0.8468], ["H", 0.4309, 0.8334, 0.9247], ["H", 0.7123, 0.9212, 0.8173], ["H", 0.5732, 0.9285, 0.9012]]}, "definitions": "The barrier for holes is the channel's valence edge less the insulator's, and that for electrons is the insulator's conduction edge less the channel's. By our own rule, the glass's valence edge passes over one filled level for every 20 anions, which in oxides usually puts it 0.2 to 0.7 eV under the highest, and with nitrogen can put it further. Its conduction edge passes over up to as many empty levels that are spread over fewer than ten atoms.", "run_times": ["r²SCAN and HSE06 on the channel in our DFT code, 2 runs (3 to 12 atoms): 24 to 45 s each on 16 vCPUs (AMD EPYC, Intel Xeon).", "melt, quench and vibrations of the glass with PET-MAD, 6 runs (106 atoms): 1,800 to 2,693 s each on 4 vCPUs (AMD EPYC).", "r²SCAN relaxation of the glass in our DFT code, 6 runs (106 atoms): 135 to 585 s each on 16 vCPUs (AMD EPYC).", "levels of the glass in our DFT code, once with HSE06 and twice with dielectric-dependent PBE0, 6 runs (106 atoms): 565 to 1,145 s each on 16 vCPUs (AMD EPYC).", "melt and quench of the film with PET-MAD, 16 runs (131 atoms): 1,920 to 2,799 s each on 4 vCPUs (AMD EPYC).", "relaxation of the sheet on the film with PET-MAD and D3, 16 runs (167 atoms): 515 to 703 s each on 4 vCPUs (AMD EPYC).", "r²SCAN+rVV10 relaxation of the stack in our DFT code, 16 runs (167 atoms): 125 to 230 s each on 16 vCPUs (AMD EPYC)."]}